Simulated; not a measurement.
{"formula": "TiZn", "space_group": "P4/mmm", "property": "optical response and colour of a metal", "method": {"name": "r²SCAN", "program": "dft", "known_error": "In our tests on 21 metals, its reflectance near 633 nm missed the measured one by 4 percentage points in the median, but by 19 to 28 in copper, TiN and AuAl₂, and in an earlier test by 38 in VN."}, "notes": ["The spectrum is that of independent particles, without local fields or spin–orbit coupling. The free electrons' damping isn't calculated, but taken as 0.1 eV. The transitions between bands are smeared by 0.1 eV, and their lifetimes, which would smooth peaks and dips, are left out.", "A reflectance is a flat surface's at normal incidence, and the colour is that of its mirror reflection in daylight. They and ε are means over polarisations. The film is free-standing and has that mean ε, and the sunlight is AM1.5G. The sphere is far smaller than the wavelength, and a value for a range is a mean over photon energy. The dip is the lowest clear local minimum from 390 to 750 nm, and its place is only rough.", "These are the figures of the magnetic order that is given, and can change much with that order. The plasma energy and colour can be far off if the moments are false.", "The lowest plasmon is taken as the first energy at which ε₁ rises through zero with an ε₂ under 2, or under 5 if that zero is sharp. The strongest peak of energy loss can lie far higher. Over 8 eV ε₁ often grazes zero, so the plasmon can be many eV wide, and another zero could have counted. Its energy hasn't been tested against measurement.", "The remaining notes are on the crystal's structure and ground state.", "r²SCAN can give a metal moments that are too large, or that the real one lacks, and can choose the wrong order."], "structure": {"cell": {"a": 2.822, "c": 3.858}, "sites": [["Ti", "1a", 0, 0, 0], ["Zn", "1d", 0.5, 0.5, 0.5]], "relaxed_in": "r²SCAN", "starting_structure": "a calculated one from the Open Quantum Materials Database"}, "values": {"unscreened_plasma_energy_of_free_electrons_eV": 4.73, "least_unscreened_plasma_energy_over_polarisations_eV": 3.76, "polarisation_of_plasmon_and_onset": "across c", "lowest_plasmon_eV": 15.12, "interband_onset_eV": null, "reflectance_percent": {"450 nm": 51, "550 nm": 50, "633 nm": 52, "650 nm": 52}, "permittivity_at_633_nm": {"ε1": 0.54, "ε2": 18}, "dip_in_reflectance": {"wavelength_nm": 520, "reflectance_percent": 49}, "interband_ε2": {"0.5 eV": 19, "0.75 eV": 19, "1 eV": 24, "1.25 eV": 24, "1.5 eV": 23, "2 eV": 18, "3 eV": 15, "5 eV": 5.3}, "colour_CIELAB": {"L*": 76, "a*": 3, "b*": -1, "C*": 3}, "sunlight_absorbed_by_an_opaque_piece_percent": 44, "daylight_through_a_10_nm_film_percent": 26, "width_of_hyperbolic_range_eV": 0.0, "absorption_of_a_small_sphere_in_water_um2_per_um3": {"400 to 700 nm": 15, "700 to 1350 nm": 6.0}, "mean_interband_ε2_from_800_to_2500_nm": 22}, "ground_state": {"method": "r²SCAN", "program": "dft", "energy_above_hull_meV_per_atom": 0, "magnetic_order": "antiferromagnetic"}, "notes_on_the_results": {"notes": ["The free electrons' plasma energy is 4.73 eV (5.1 across c and 3.8 along c). The plasmon is given for light polarised across c, where the crystal conducts best. That polarisation's ε₁ first rises through zero at 1.73 eV, but with an ε₂ of 18 that is too damped to count as a plasmon. The lowest zero that is sharp, or has little loss, is the plasmon at 15.12 eV. By axis, the lowest plasmons are: none under 8 eV (a zero at 1.73 eV is too damped) across c and 4.39 eV (a zero at 0.74 eV is too damped) along c.", "Up to 8 eV, the mean ε₂ of the transitions between bands has local peaks of 24 at 1.3 eV and 14 at 6.4 eV. For light polarised across c, the ε₂ of the transitions between bands is already over 1 at 0.3 eV, the lowest energy that is looked at, so no onset is given. A clear window, in which it stays under 1 just above the plasmon, is looked for only where the plasmon lies under 5 eV.", "At 633 nm, by axis, ε is 1.8 + 17i across c and −1.9 + 21i along c. Depending on the polarisation, it reflects 50% across c and 56% along c, a contrast of 6 points.", "Between 0.5 and 5 eV, a small sphere of it in water absorbs with its most prominent peak at 4.23 eV, where its cross-section for each volume is 66 μm² per μm³ and ε is −1.6 + 4.6i for the polarisation that absorbs most. The sphere's plasmon needs ε₁ near −3.5 and a small ε₂.", "From 1.78 eV to 2.86 eV, ε₁ is negative for one polarisation and positive for another, and that is the widest of several such stretches. But to count as hyperbolic it has to be larger in size than ε₂ in both, and no such range is 0.05 eV wide. Within that stretch it comes nearest at 2.72 eV, where ε is 4.6 + 18i across c and −3.5 + 14i along c."]}, "run_times": {"this_property": ["r²SCAN single point with independent-particle optics (4 atoms, 3,456 k-points, 30 empty bands, k·p interpolation between the k-points, spin-polarised): 12 min on 4 vCPUs (AMD EPYC)."]}}